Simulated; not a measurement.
{"formula": "Li3P", "space_group": "P6_3/mmc", "property": "point defect", "of": {"defect": "interstitial H"}, "method": {"name": "HSE06 supercell at one k-point, with the atoms held where r²SCAN left them after a search in PBEsol, and corrected for its size", "program": "VASP 6.6.1, with our DFT code for the band gap and the permittivities, and pydefect 0.10.1 for the correction", "known_error": "Hydrogen's levels were 0.09 eV from measured ones on average in eight semiconductors."}, "notes": ["Charges from +1 to −1 were calculated, in a supercell of 64 atoms whose images lie 10.5 Å apart. There, at one mean-value k-point, away from Γ, VASP relaxed ten defect structures with PBEsol, and then, with r²SCAN, the best at each charge that the defect held. A relaxation stops, often at its first step in the second functional, once it is predicted to gain under 4 meV more in the first or 8 meV in the second, and that gain is counted. One that runs out of steps may have up to 50 meV left. The size correction (after Kumagai and Oba) uses a static permittivity of 10.9 to 11.0 by axis.", "Only its likeliest places were calculated, so a lower one may have been missed. Only the nearest neighbours are listed, so longer bonds may be left out."], "caution": "Some of these results are doubtful; see the notes after them.", "values": {"host_band_gap_eV": 1.3, "stable_charges": null, "transition_levels": [{"charges": "+1/-1", "above_valence_band_eV": null, "below_conduction_band_eV": null}]}, "structure": {"cell": {"a": 4.229, "c": 7.557}, "sites": [["Li", "2b", 0, 0, 0.25], ["Li", "4f", "1/3", "2/3", 0.5843], ["P", "2c", "1/3", "2/3", 0.25]], "relaxed_in": "r²SCAN", "starting_structure": "a measured one from the Crystallography Open Database"}, "ground_state": {"method": "r²SCAN", "program": "our DFT code", "energy_above_hull_meV_per_atom": 0, "magnetic_order": "none"}, "notes_on_the_results": {"notes": ["VASP then ran HSE06 on three of the defect's structures and on the perfect cell, with the atoms held. Those are the states that were stable in r²SCAN or might become so, and the hybrid hasn't tested any other charge. The valence-band top is the perfect cell's highest level, moved by r²SCAN's step from its k-point to the true top, and the gap of 1.3 eV is HSE06's by our DFT code.", "As the Fermi level rises through the gap, the defect's charge seems to go from +1 to −1. (+1/−1) isn't settled: at a charge of 0, not every starting structure settled in the search for a distortion that traps its electron. Whatever that state's energy, the charges +1 and −1 cross 0.87 eV above the valence-band top and 0.43 eV below the conduction-band bottom, so the donor level is at least that deep. The charge of −1 may not be stable at all, since the state at a charge of 0 may lie lower.", "Counting from the valence-band top, the study from r²SCAN's energies, in the same gap, has (+1/−1) unsettled at 0.88 eV.", "At a charge of +1, it has 1 P at 1.46 Å. At a charge of −1, it has 4 Li at 1.73 to 2.06 Å.", "Not every starting structure settled in the search for a distortion that traps an electron at a charge of +1, so a lower state at a charge of 0 may have been missed.", "These further numbers aren't settled. By HSE06's own states, at +1, 0 and −1, (+1/0) lies 0.19 eV inside the conduction band.", "The remaining notes are on the crystal's structure and ground state.", "Learned potentials relaxed some other structures of this formula and put them higher, and DFT didn't calculate them, so one may still be lower.", "At its size, the gap in r²SCAN is typically 20 to 40% too narrow, by our tests, and can be under half the real one."]}, "run_times": {"this_property": ["Our DFT code, r²SCAN single point (8 atoms, 108 k-points): 4 s on 4 vCPUs (Intel Xeon).", "Our DFT code, HSE06 single point with band energies (8 atoms, 196 k-points, bands at 2 k-points): 25 s on 16 vCPUs (Intel Xeon).", "Our DFT code, r²SCAN single point with band energies (8 atoms, 196 k-points, bands at 4 k-points): 6 s on 4 vCPUs (Intel Xeon).", "Our DFT code, r²SCAN DFPT Γ-point phonons, permittivity and Born charges with their ground state (8 atoms, 196 k-points, further k-points of its own for the field's response): 17 s on 16 vCPUs (Intel Xeon).", "pydefect, finite-size charge corrections, 12 runs: 2 to 3 s each on 4 vCPUs, summing to 25 s.", "Its runs, timed or not, include those on the perfect crystal, and the semilocal search for the defect's structures."]}}